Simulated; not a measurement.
{"formula": "NaMnCrF6", "space_group": "P321", "property": "magnetic ordering temperature, exchange couplings and magnons", "method": {"name": "r²SCAN+U (U = 1.7 eV on Mn and 1 eV on Cr) fit to collinear orders' energies, with a classical Monte Carlo", "program": "The DFT code and UppASD 6.0.2", "known_error": "On oxides and fluorides with a U it was mostly too low, and came within a quarter of the measured ordering temperature for 7 of 9 in our first test but only 1 of 11 in a second, where it gave 0.1 to 2 times the measured one, and it was far too high for a ferromagnetic iodide."}, "notes": ["These values belong to the calculated collinear order, which may well not be the real one, and another order would have others.", "The couplings are from the energies of collinear orders, with the relaxed crystal held. 12 runs were made, in cells of up to 54 atoms. The k-meshes have 18 to 36 points.", "In a ferrimagnet the Curie–Weiss temperature describes only the susceptibility far above the transition, and says little about the transition itself.", "The Curie–Weiss temperature is much rougher than an ordering temperature, and can have the wrong sign where couplings compete.", "A coupling's neighbours are the number of such pairs that an atom of its first site has, on average.", "With a U the couplings and magnons may still be too strong. Classical spins order too low, which can hide that in the temperature.", "An element's sites are numbered as they come in the structure.", "The remaining notes are on the crystal's structure and ground state.", "In our tests on five chlorides and bromides, the gap in r²SCAN with a U was up to 1.5 eV too narrow. We have tested no fluoride, whose gap may be several eV too narrow.", "r²SCAN+U can choose the wrong magnetic order, or give one to a crystal that really has none."], "caution": "The crystal's structure or ground state is in some doubt; see the notes after the results.", "structure": {"cell": {"a": 8.988, "c": 4.983}, "sites": [["Na", "3e", 0.3699, 0, 0], ["Mn", "3f", 0.7014, 0, 0.5], ["Cr", "1a", 0, 0, 0], ["Cr", "2d", "1/3", "2/3", 0.4976], ["F", "6g", 0.097, 0.2011, 0.2214], ["F", "6g", 0.1305, 0.5911, 0.2858], ["F", "6g", 0.2248, 0.4595, 0.708]], "relaxed_in": "r²SCAN+U (U = 1.7 eV on Mn and 1 eV on Cr)", "starting_structure": "a measured one from the Crystallography Open Database"}, "values": {"curie_temperature_K": 13, "mean_field_temperature_K": 31, "curie_weiss_temperature_K": 18, "model_keeps_the_order": true, "magnon_bandwidth_meV": 9.0, "spin_wave_stiffness_meV_Å2": 5.5, "exchange_stiffness_pJ_per_m": 0.11, "mean_spins_with_what_they_induce_μB": {"Mn": 5.0, "Cr1": 3.0, "Cr2": 3.0}, "chief_couplings": [{"pair": "Mn–Cr2", "distance_Å": 3.16, "neighbours": 2, "spins": "parallel", "J_meV": 3.16}, {"pair": "Mn–Cr1", "distance_Å": 3.66, "neighbours": 2, "spins": "opposed", "J_meV": -0.52}, {"pair": "Cr1–Cr1", "distance_Å": 4.98, "neighbours": 2, "spins": "parallel", "J_meV": -0.17}]}, "measured": ["Measured: Curie temperature 21 K."], "ground_state": {"method": "r²SCAN+U", "program": "dft", "energy_above_hull_meV_per_atom": 0, "magnetic_order": "ferrimagnetic", "kind_of_order_is_decided_in_this_method": false}, "notes_on_the_results": {"notes": ["They are fitted to E = −Σ J e·e over pairs of unit vectors, so a positive J favours parallel spins. There are 7 couplings, out to 5.2 Å, which take in those of longer bonds. Of the couplings, 4 are too small to tell from none, and taken as none. The fit misses the energies by 0.02 meV per spin, where those energies span 7.4 meV per spin.", "All of one atom's couplings add up to: Mn +7.35, Cr1 +2.76, Cr2 +9.48 meV. In such a sum each counts as positive where it favours this order. In the model, parallel spins lie 1.0 meV per spin above this order, with the structure held.", "In the model this order is stable against every small turn, so no spiral, canting or other order lies lower.", "The magnons are from linear spin-wave theory without anisotropy. Their stiffness is the geometric mean of three principal values that run from 1.7 to 10 meV Å².", "With the same couplings, quantum spins that all had one S would have mean-field and Curie–Weiss temperatures (S + 1)/S times as large as these classical ones. But the model's moments differ in size, and if the real spins do too, no such factor holds.", "The remaining notes are on the crystal's structure and ground state.", "The magnetic order is undecided, since the lowest states are too close to rank with confidence.", "The gap depends on the order: in r²SCAN+U and on the same k-points, another state, with opposed spins and no net moment, has a gap that is 0.10 eV wider."]}, "run_times": {"this_property": ["r²SCAN+U single point, 4 runs (27 atoms, 36 k-points, spin-polarised): 62 to 65 s each on 4 vCPUs (AMD EPYC), summing to 4.2 min.", "r²SCAN+U single point, 8 runs (spin-polarised): from 18 s to 61 s (both of those: 54 atoms, 18 k-points) on 16 vCPUs (AMD EPYC), summing to 4.3 min.", "UppASD, classical Heisenberg Monte Carlo temperature scan with the model's ground state and spin waves (6 spins and 13 couplings per cell, supercells of some thousands of spins): 23 s on 16 vCPUs (AMD EPYC).", "Together these used 92 vCPU-minutes."]}}